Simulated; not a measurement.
{"formula": "CsK2Yb(PO4)2", "space_group": "P-3m1", "property": "infrared spectrum", "method": {"name": "r²SCAN, from the harmonic vibrations at Γ and the Born charges, with those charges from Berry phases, and with the electronic permittivity in HSE06", "program": "dft", "known_error": "In our tests of r²SCAN on 200 measured infrared and Raman lines of 41 crystals, half of the frequencies were within 1.6% and nine in ten within 7%, soft ones worst, but no intensity was compared with a measurement; none of those tests was on a magnet."}, "notes": ["In our tests HSE06's electronic permittivity was 5% below the measured one in MnO, and 7 to 25% below PBEsol+U's in four oxides.", "By symmetry, the optical modes are 5A1g + 6Eg, seen in Raman spectra alone; 6A2u + 7Eu, seen in infrared spectra alone; and A1u + A2g, seen in neither.", "Only a few kinds of bond are examined in naming a mode's motion, so it may also stretch others.", "The lines are at their harmonic, transverse frequencies. Stability away from Γ wasn't calculated. Intensities are areas, averaged over directions and for a mole of the formula as it's written. A relative one has the largest as 100, and is null where symmetry forbids the line. Brackets give the direction of the field that is absorbed. Only the main shares of the kinetic energy are given.", "The values leave out spin–orbit coupling.", "The remaining notes are on the crystal's structure and ground state.", "r²SCAN binds trivalent Yb too weakly, by about 0.6 eV for each Yb atom beyond its usual error, and divalent YbCl₂ by 0.4, in our tests against measurement. It also puts Yb's filled 4f levels too high, which narrows the gap of a compound of divalent Yb or closes it.", "Beside the open 4f shell of trivalent Ce, Eu or Yb, the gap in r²SCAN usually opens at the 4f levels, and was 4 to 8 times too narrow in our tests on five oxides.", "With spin–orbit coupling a gap in r²SCAN is usually too narrow, so it needn't be nearer the real one than the gap without.", "r²SCAN can choose the wrong magnetic order, or give one to a crystal that really has none."], "caution": "The crystal's structure or ground state is in some doubt; see the notes after the results.", "structure": {"cell": {"a": 5.64, "c": 7.903}, "sites": [["Cs", "1a", 0, 0, 0], ["K", "2d", "1/3", "2/3", 0.2579], ["Yb", "1b", 0, 0, 0.5], ["P", "2d", "1/3", "2/3", 0.7296], ["O", "2d", "1/3", "2/3", 0.9209], ["O", "6i", 0.1845, 0.8155, 0.6607]], "relaxed_in": "r²SCAN", "starting_structure": "a measured one from the Crystallography Open Database"}, "values": {"infrared_active_lines": 13, "strongest_line_cm-1": 971, "its_intensity_km_per_mol": 5561, "total_intensity_km_per_mol": 9635, "highest_polar_longitudinal_frequency_cm-1": 1165, "lines": [{"frequency_cm-1": 59, "symmetry": "Eg", "relative_intensity": null, "raman_active": true, "kinetic_energy": "O 75%, K 20%", "motion": "turns PO₄ groups"}, {"frequency_cm-1": 64, "symmetry": "Eu (⊥ c)", "relative_intensity": 0, "raman_active": false, "kinetic_energy": "Cs 76%"}, {"frequency_cm-1": 96, "symmetry": "A2u (∥ c)", "relative_intensity": 0, "raman_active": false, "kinetic_energy": "Cs 60%, K 36%"}, {"frequency_cm-1": 103, "symmetry": "A1g", "relative_intensity": null, "raman_active": true, "kinetic_energy": "K 99%"}, {"frequency_cm-1": 103, "symmetry": "A2g", "relative_intensity": null, "raman_active": false, "kinetic_energy": "O 100%", "motion": "turns PO₄ groups"}, {"frequency_cm-1": 107, "symmetry": "A2u (∥ c)", "relative_intensity": 3, "raman_active": false, "kinetic_energy": "K 50%, Cs 17%"}, {"frequency_cm-1": 136, "symmetry": "Eu (⊥ c)", "relative_intensity": 2, "raman_active": false, "kinetic_energy": "O 82%, K 16%", "motion": "turns PO₄ groups"}, {"frequency_cm-1": 149, "symmetry": "Eg", "relative_intensity": null, "raman_active": true, "kinetic_energy": "K 76%, O 24%"}, {"frequency_cm-1": 150, "symmetry": "Eu (⊥ c)", "relative_intensity": 0, "raman_active": false, "kinetic_energy": "K 66%, O 18%, Yb 15%"}, {"frequency_cm-1": 160, "symmetry": "A1u", "relative_intensity": null, "raman_active": false, "kinetic_energy": "O 100%", "motion": "turns PO₄ groups"}, {"frequency_cm-1": 190, "symmetry": "Eg", "relative_intensity": null, "raman_active": true, "kinetic_energy": "O 75%, P 20%", "motion": "shifts PO₄ groups"}, {"frequency_cm-1": 193, "symmetry": "Eu (⊥ c)", "relative_intensity": 22, "raman_active": false, "kinetic_energy": "O 48%, Yb 39%"}, {"frequency_cm-1": 210, "symmetry": "A2u (∥ c)", "relative_intensity": 6, "raman_active": false, "kinetic_energy": "Yb 54%, O 33%"}, {"frequency_cm-1": 219, "symmetry": "A1g", "relative_intensity": null, "raman_active": true, "kinetic_energy": "O 63%, P 36%", "motion": "shifts PO₄ groups"}, {"frequency_cm-1": 383, "symmetry": "Eu (⊥ c)", "relative_intensity": 0, "raman_active": false, "kinetic_energy": "O 100%", "motion": "bends PO₄ groups"}, {"frequency_cm-1": 409, "symmetry": "Eg", "relative_intensity": null, "raman_active": true, "kinetic_energy": "O 100%", "motion": "bends PO₄ groups"}, {"frequency_cm-1": 528, "symmetry": "A2u (∥ c)", "relative_intensity": 3, "raman_active": false, "kinetic_energy": "O 73%, P 27%", "motion": "bends PO₄ groups"}, {"frequency_cm-1": 552, "symmetry": "A1g", "relative_intensity": null, "raman_active": true, "kinetic_energy": "O 79%, P 20%", "motion": "bends PO₄ groups"}, {"frequency_cm-1": 573, "symmetry": "Eu (⊥ c)", "relative_intensity": 6, "raman_active": false, "kinetic_energy": "O 64%, P 35%", "motion": "bends PO₄ groups"}, {"frequency_cm-1": 576, "symmetry": "Eg", "relative_intensity": null, "raman_active": true, "kinetic_energy": "O 65%, P 35%", "motion": "bends PO₄ groups"}, {"frequency_cm-1": 971, "symmetry": "Eg", "relative_intensity": null, "raman_active": true, "kinetic_energy": "O 61%, P 39%", "motion": "stretches P–O antisymmetrically"}, {"frequency_cm-1": 971, "symmetry": "Eu (⊥ c)", "relative_intensity": 100, "raman_active": false, "kinetic_energy": "O 60%, P 40%", "motion": "stretches P–O antisymmetrically"}, {"frequency_cm-1": 973, "symmetry": "A2u (∥ c)", "relative_intensity": 5, "raman_active": false, "kinetic_energy": "O 97%", "motion": "stretches P–O symmetrically"}, {"frequency_cm-1": 992, "symmetry": "A1g", "relative_intensity": null, "raman_active": true, "kinetic_energy": "O 100%", "motion": "stretches P–O symmetrically"}, {"frequency_cm-1": 1101, "symmetry": "A2u (∥ c)", "relative_intensity": 26, "raman_active": false, "kinetic_energy": "O 60%, P 40%", "motion": "stretches P–O antisymmetrically"}, {"frequency_cm-1": 1150, "symmetry": "A1g", "relative_intensity": null, "raman_active": true, "kinetic_energy": "O 57%, P 43%", "motion": "stretches P–O antisymmetrically"}]}, "ground_state": {"method": "r²SCAN", "program": "dft", "energy_above_hull_meV_per_atom": 0, "magnetic_order": "ferromagnetic", "kind_of_order_is_decided_in_this_method": false}, "notes_on_the_results": {"notes": ["The Born charges, as means over directions and each element's atoms, are 1.36 for Cs, 1.23 for K, 3.97 for Yb, 3.70 for P and −1.90 for O. A line's dipole needn't follow from the mean Born charges, since their principal values run from −3.38 to −1.23 for O.", "The remaining notes are on the crystal's structure and ground state.", "The magnetic order is undecided, since the lowest states are too close to rank with confidence.", "The gap depends on the order: in r²SCAN and on the same k-points, another state, with opposed spins and no net moment, has a gap that is 0.07 eV wider."]}, "run_times": {"this_property": ["r²SCAN finite-difference Γ-point phonons with their ground state (14 atoms, 144 k-points, spin-polarised): 5.7 min on 16 vCPUs (AMD EPYC).", "r²SCAN single point with Berry-phase polarisation, 13 runs (14 atoms, 245 k-points, spin-polarised): 37 s to 2.4 min each on 16 vCPUs (AMD EPYC), summing to 21 min.", "HSE06 single point (14 atoms, 36 k-points, spin-polarised): 81 s on 16 vCPUs (AMD EPYC).", "HSE06 DFPT permittivity and Born charges with their ground state (14 atoms, 36 k-points, spin-polarised): 6.6 min on 32 vCPUs (AMD EPYC).", "Together these used 11 vCPU-hours."]}}